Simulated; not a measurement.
{"formula": "SrCaLaBiO6", "space_group": "Pc", "property": "electronic permittivity and Born charges", "method": {"name": "HSE06 perturbation theory, with the ions held, on the structure from r²SCAN", "program": "dft", "known_error": "In our tests of HSE06 on 19 crystals without moments, the electronic permittivity was typically 2% from the measured one, and at worst 35% too low."}, "notes": ["The indices and the reflectance, at normal incidence, hold well below the gap and above the vibrations, and the polarisability is by Clausius and Mossotti's relation. A single permittivity is a mean over directions, and the single index and the reflectance follow from the mean electronic permittivity. The principal indices are listed lowest first, and the birefringence is their spread.", "Tensors have x along a and y in the plane of a and b, and a Born tensor is that of the atom at its site's listed position, with a row for each direction of the field. An element's sites are numbered in the structure's order.", "The structure's stability wasn't tested in HSE06.", "The values leave out spin–orbit coupling.", "The remaining notes are on the crystal's structure and ground state.", "The gap in r²SCAN is typically 20 to 30% too narrow, by our tests."], "structure": {"cell": {"a": 5.848, "b": 6.068, "c": 10.244, "beta": 124.91}, "sites": [["Sr", "2a", 0, 0.2026, 0], ["Ca", "2a", 0.2636, 0.2455, 0.7499], ["La", "2a", 0.5267, 0.3075, 0.497], ["Bi", "2a", 0.7635, 0.2472, 0.2504], ["O", "2a", 0.1213, 0.2057, 0.4868], ["O", "2a", 0.4259, 0.301, 0.013], ["O", "2a", 0.5271, 0.0657, 0.3085], ["O", "2a", 0.632, 0.474, 0.8147], ["O", "2a", 0.8737, 0.0463, 0.6877], ["O", "2a", 0.9993, 0.4439, 0.201]], "relaxed_in": "r²SCAN", "starting_structure": "a calculated one from the Materials Project"}, "values": {"electronic_permittivity": 3.92, "refractive_index": 1.98, "principal_refractive_indices": [1.962, 1.985, 1.994], "birefringence": 0.032, "reflectance_below_the_gap": 0.108, "electronic_polarisability_Å3_per_formula_unit": 17.6, "electronic_permittivity_tensor": [[3.97, 0, -0.04], [0, 3.94, 0], [-0.04, 0, 3.86]], "born_charges_e": [{"site": "Sr", "mean": 2.48, "tensor": [[2.55, -0.14, -0.08], [-0.11, 2.52, 0.05], [0.06, 0.15, 2.36]]}, {"site": "Ca", "mean": 2.65, "tensor": [[2.61, -0.23, 0.31], [0.12, 2.74, 0.09], [-0.21, 0.19, 2.6]]}, {"site": "La", "mean": 4.06, "tensor": [[4.21, -0.2, -0.31], [-0.31, 4.16, -0.09], [0.1, 0.33, 3.82]]}, {"site": "Bi", "mean": 4.52, "tensor": [[4.53, -0.11, -0.03], [-0.18, 4.49, -0.16], [-0.14, 0.04, 4.54]]}, {"site": "O1", "mean": -2.33, "tensor": [[-2.71, -0.29, -0.39], [-0.3, -1.73, 0.09], [-0.37, 0.02, -2.56]]}, {"site": "O2", "mean": -2.27, "tensor": [[-1.93, -0.23, -0.13], [-0.27, -2.25, 0.23], [-0.11, 0.25, -2.62]]}, {"site": "O3", "mean": -2.3, "tensor": [[-2.54, -0.17, 0.35], [-0.24, -2.3, -0.15], [0.4, -0.23, -2.05]]}, {"site": "O4", "mean": -2.24, "tensor": [[-2.31, -0.27, 0.37], [-0.25, -2.41, 0.05], [0.37, 0.07, -1.98]]}, {"site": "O5", "mean": -2.33, "tensor": [[-2.0, -0.22, 0.02], [-0.3, -2.94, 0.64], [0, 0.6, -2.06]]}, {"site": "O6", "mean": -2.24, "tensor": [[-2.4, -0.32, -0.11], [-0.28, -2.26, 0.2], [-0.1, 0.14, -2.06]]}]}, "ground_state": {"method": "r²SCAN", "program": "dft", "energy_above_hull_meV_per_atom": 0, "magnetic_order": "none"}, "run_times": {"this_property": ["HSE06 single point (20 atoms, 8 k-points): 11 s on 16 vCPUs (AMD EPYC).", "HSE06 DFPT permittivity and Born charges with their ground state (20 atoms, 8 k-points, further k-points of its own for the field's response): 84 s on 16 vCPUs (AMD EPYC).", "Together these used 25 vCPU-minutes."]}}